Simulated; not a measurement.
{"formula": "BaZn3Al4", "space_group": "P4/mmm", "property": "orbital make-up of the electronic states", "method": {"name": "r²SCAN, with Löwdin's projections of the states", "program": "our DFT code", "known_error": "In our tests on 61 crystals, our DFT code and VASP agreed within 0.05 eV on a centre and 1 point on a share nine times in ten, but another choice of orbitals often changes a share by 10 to 60% of itself, and typically moves a centre by 0.1 eV, or by 0.3 for an early metal's d and 0.7 for a metal's p."}, "notes": ["Our DFT code projects the states on free atoms' orbitals, made orthogonal by Löwdin's method, and our own script averages over energy, so counts and shares are approximate.", "A shell's centre is the mean energy of the middle 80% of its filled states, over all its element's atoms, and its marks are the means around their 10% and 90% points. Its count includes its share of the bonds, so a formally empty shell has one too.", "In our tests against measurement (in arXiv:1505.05245 and arXiv:2007.11150), r²SCAN put the d states of Zn and Cd 1.6 to 3.2 eV too high.", "Energies are from the Fermi level, and states are counted down to −17 eV. A shell may have gaps between its marks, so its centre is a mean and needn't be a level. Weight in a distant band can pull a mark far out, and the centre too.", "Densities of states are of both spins, and are converged to about 5%, except beside narrow peaks and in dips. Those at the Fermi level are averaged over about 0.1 eV, so beside a steep edge they take in its tail.", "The rest of the states lies in shells that aren't named, such as most elements' outer s, or in no orbital, as between the atoms. Most metals' empty p shells aren't projected on, so their neighbours' counts and shares take in part of that weight.", "The empty d shell of Ba is projected on for the shares, and not for the counts.", "The d shell of Ba is wide enough to take in part of the neighbours' states, so its weight at the Fermi level can be too high.", "These states are calculated without spin–orbit coupling, which would split Ba 5p."], "structure": {"cell": {"a": 4.367, "c": 8.472}, "sites": [["Ba", "1a", 0, 0, 0], ["Zn", "1b", 0, 0, 0.5], ["Zn", "2h", 0.5, 0.5, 0.1547], ["Al", "4i", 0, 0.5, 0.3299]], "relaxed_in": "r²SCAN", "starting_structure": "a calculated one from the Alexandria database"}, "values": {"filled_shells": {"Ba 5p": {"electrons_per_atom": 6.0, "centre_eV": -13.23, "lower_mark_eV": -13.4, "upper_mark_eV": -12.0}, "Zn 3d": {"electrons_per_atom": 9.9, "centre_eV": -7.56, "lower_mark_eV": -8.2, "upper_mark_eV": -7.1}, "Al 3p": {"electrons_per_atom": 2.6, "centre_eV": -3.09, "lower_mark_eV": -7.6, "upper_mark_eV": -0.5}}, "states_at_the_fermi_level_per_eV_per_atom": 0.29, "mean_states_per_eV_per_atom_in_ranges_from_the_fermi_level": {"−1.5 to 0 eV": 0.44, "−0.3 to 0 eV": 0.4, "0 to 0.3 eV": 0.27, "0 to 1.5 eV": 0.24}, "shares_at_the_fermi_level_percent": {"Al 3p": 52, "Ba 5d": 20, "Zn 3d": 1, "the rest": 26}, "states_at_the_fermi_level_per_eV_per_atom_of_its_element": {"Ba 5d": 0.46, "Zn 3d": 0.011, "Al 3p": 0.3}}, "ground_state": {"method": "r²SCAN", "program": "our DFT code", "energy_above_hull_meV_per_atom": 38, "magnetic_order": "none"}, "notes_on_the_results": {"notes": ["Within 1.5 eV of the Fermi level the density of states, per eV and atom and averaged over about 0.1 eV, is highest (0.50) at −1.15 eV. It stays above half of that from −2.78 to +0.42 eV, which reaches beyond those 1.5 eV. Within 1.5 eV of the Fermi level it is lowest (0.20) at +1.20 eV."]}, "run_times": {"this_property": ["Our DFT code, r²SCAN single point with density of states, 2 runs (8 atoms, 320 k-points, 1,800-point k-mesh for the density of states): 9 to 11 s each on 16 vCPUs (AMD EPYC).", "Of these, the runs added for the analysis of the shells (methods run: r²SCAN) used 2.9 vCPU-minutes.", "Of these, the runs added for the analysis of the Fermi level (methods run: r²SCAN) used 2.4 vCPU-minutes.", "A calculation may also rest on runs that weren't added for it."]}}